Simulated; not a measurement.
{"formula": "YBi(PO4)2", "space_group": "I-4m2", "property": "point defect", "of": {"defect": "interstitial Bi"}, "method": {"name": "r²SCAN supercell at one k-point, searched from several starting structures in PBEsol, relaxed in VASP, given its energies by single points in our DFT code, corrected for its size, and set against HSE06's band edges", "program": "VASP 6.6.1 for the supercells' structures, with our DFT code for their energies, our DFT code for the band edges and the permittivity, and pydefect 0.10.1 for the correction", "known_error": "This sort of defect wasn't checked systematically, but donors' levels deeper than 0.1 eV were 0.4 eV from measured ones on average, and anion vacancies' 0.6 eV; formation energies were 0.5 eV off for Schottky and Frenkel pairs, nearly all in halides, and a like calculation of neutral oxygen vacancies was 0.8 eV off. All those tests but the oxygen vacancies' had VASP's energies for the supercells, and not our DFT code's. The cells weren't relaxed again in our DFT code, which would usually change the energies only slightly. A capture's relaxation and emission peak are more sensitive to that."}, "notes": ["Charges from +3 to −3 were calculated, in a supercell of 72 atoms whose images lie 9.9 Å apart. There, at one mean-value k-point, away from Γ, VASP relaxed 23 defect structures with PBEsol, and then, with r²SCAN, the best at each charge that the defect held. A relaxation stops, often at its first step in the second functional, once it is predicted to gain under 4 meV more in the first or 8 meV in the second, and that gain is counted. One that runs out of steps may have up to 50 meV left. The size correction (after Kumagai and Oba) uses a static permittivity of 13.4 to 16.6 by axis.", "The remaining notes are on the crystal's structure and ground state.", "With spin–orbit coupling a gap in r²SCAN is usually too narrow, so it needn't be nearer the real one than the gap without."], "caution": "Some of these results are doubtful; see the notes after them.", "structure": {"cell": {"a": 7.015, "c": 6.11}, "sites": [["Y", "2a", 0, 0, 0], ["Bi", "2c", 0, 0.5, 0.25], ["P", "2b", 0, 0, 0.5], ["P", "2d", 0, 0.5, 0.75], ["O", "8i", 0.1696, 0, 0.6606], ["O", "8i", 0.3247, 0, 0.0966]], "relaxed_in": "r²SCAN", "starting_structure": "a calculated one, made by putting other elements into a structure from the Materials Project or the Crystallography Open Database and relaxing it with the learned potential PET-OMat"}, "values": {"host_band_gap_eV": 6.24, "stable_charges": [3, 2, 1, 0, -1, -2, -3], "further_charges_may_be_stable": true, "transition_levels": [{"charges": "+3/+2", "above_valence_band_eV": 2.92, "below_conduction_band_eV": 3.33}, {"charges": "+2/+1", "above_valence_band_eV": 3.16, "below_conduction_band_eV": 3.08}, {"charges": "+1/0", "above_valence_band_eV": 3.92, "below_conduction_band_eV": 2.32}, {"charges": "0/-1", "above_valence_band_eV": 3.99, "below_conduction_band_eV": 2.25}, {"charges": "-1/-2", "above_valence_band_eV": 4.99, "below_conduction_band_eV": 1.25}, {"charges": "-2/-3", "above_valence_band_eV": 5.05, "below_conduction_band_eV": 1.19}], "formation_energy_with_fermi_level_at_valence_band_top_eV": {"+3": -2.31, "+2": 0.61, "+1": 3.77, "0": 7.69, "-1": 11.68, "-2": 16.67, "-3": 21.72}, "formation_energy_with_fermi_level_in_mid_gap_eV": 6.85, "growth_for_these_energies": {"favours_the_defect": "most", "chemical_potentials_from_elements_at_0_K_eV": {"Bi": 0.0}, "in_equilibrium_with": ["the phases into which the crystal would decompose, in its place", "elemental Bi"]}, "opposite_growth": {"chemical_potentials_from_elements_at_0_K_eV": {"Bi": -2.95}, "in_equilibrium_with": ["the phases into which the crystal would decompose, in its place", "O₂ gas at 1000 K and 1 bar", "solid BiPO₄ from the Materials Project", "solid Bi₂P₄O₁₃ from the Materials Project"], "adds_to_formation_energy_eV": 2.96}, "unpaired_electrons": {"+3": 0, "+2": 1, "+1": 0, "0": 1, "-1": 0, "-2": 1, "-3": 0}, "capture_of_a_carrier": {"charge_before": 1, "captures": "hole", "zero_phonon_line_eV": 3.16, "relaxation_energy_eV": 1.01, "mean_phonon_energy_meV": 55, "huang_rhys_factor": null, "classical_barrier_to_nonradiative_capture_eV": null, "emission_peak_if_radiative_eV": 2.16, "emission_width_at_300_K_eV": 0.63}}, "ground_state": {"method": "r²SCAN", "program": "our DFT code", "energy_above_hull_meV_per_atom": 22, "magnetic_order": "none"}, "notes_on_the_results": {"notes": ["Aligned by the mean electrostatic potential, HSE06's valence-band top lies 0.58 eV below r²SCAN's, and its conduction-band bottom 0.23 eV above r²SCAN's, whose gap is 5.43 eV with the supercell's settings. These values leave out spin–orbit coupling, which narrows the ground state's gap by 1.26 eV. Unless it is said below, a deep level stays put while those edges move, so its depth changes by that edge's shift.", "The formation energies and levels are from single points in our DFT code with r²SCAN, at the same k-point, on the structures that VASP relaxed: the perfect cell's and the defect's at charges of +3, +2, +1, 0, −1, −2 and −3. The elements' energies are our DFT code's too, as the chemical potentials are. The structures, the spins, the orbitals that decide which states count and the relaxation that follows a capture are VASP's. So are r²SCAN's own gap and band edges above, and the energy by which the perfect crystal traps a carrier, which therefore compares only roughly with the energies here.", "At a charge of +3, it has 6 O at 2.24 to 2.44 Å. At a charge of +2, with one unpaired electron and 45% of the atoms' spin on one Bi, it has 6 O at 2.30 to 2.47 Å. At a charge of +1, it has 6 O at 2.34 to 2.63 Å, and 3 O atoms have moved 0.7 to 0.8 Å away from it. At a charge of 0, with one unpaired electron and 50% of the atoms' spin on one Bi, it has 6 O at 2.43 to 2.69 Å and 2 P at 2.87 to 2.92 Å, and 2 O atoms have moved 0.8 to 1.0 Å away from it. At a charge of −1, it has 4 O at 2.41 to 2.72 Å and 2 P at 2.85 to 2.93 Å, and 4 O atoms have moved 0.7 to 0.8 Å away from it.", "These energies put the crystal 22 meV per atom above its competing phases of other formulas, which is within the functional's error, so it is taken as level with them, which narrows the chemical potentials' range or fixes them.", "At a charge of +1 the defect can capture a hole from the valence-band top, which frees 3.16 eV. The atoms then move, by 3.6 amu^½ Å in mass-weighted distance, and give 1.01 eV to phonons, so the emission peaks at 2.16 eV. Of that relaxation, 0.42 eV is the correction for the cell's size, mostly for the ions' polarisation beyond it. The motion and its forces are only those within the cell. By the forces that set off that motion, the phonons' mean energy is 55 meV. That makes the band 0.56 eV wide at half its height in the cold, and 0.63 eV at 300 K. The classical barrier to capture and the Huang–Rhys factor are too sensitive to the small forces that were left on the initial structure to be given. Any error in HSE06's gap passes into these energies. Stiff modes rule the phonons' mean energy, so a Huang–Rhys factor made from it would be a lower bound. The hole is taken from its band's edge, though by this method it first traps itself in this crystal, by 0.34 eV, which would lower the zero-phonon line by as much. In our tests in GaN, this method's emission peaks were 0.15 to 0.9 eV too low.", "The search stops at a charge of +3, though the defect has more electrons to lose. So a level may be missing, and the formation energy too high where the Fermi level is low.", "O₂ is taken as no richer than at 1000 K and 1 bar, and all else is at 0 K. With the Fermi level less than 0.77 eV above the valence-band top its energy is below zero, so it would form until it had pushed the Fermi level back.", "The size correction reaches 2.2 eV, so the energy at a charge of +3 is less sure. By this method, the last electron at a charge of −3 is bound hardly more deeply, if at all, than one that traps itself in the perfect crystal, which gains 0.95 eV with its self-interaction avoided. So it may belong or pass to the host, and that charge may not be stable. The charges 0 and −2 are stable by 0.04 eV at most, which is within this method's error, so they may not all be stable. Its structure at a charge of −2 and −3 isn't described here, and may differ by bonds that are broken or made. Each charge's spin was chosen at a k-point that splits degenerate levels, and in PBEsol unless another came close there, so a higher one may be the true one. Only its likeliest places were calculated, so a lower one may have been missed. Only the nearest neighbours are listed, so longer bonds may be left out. In such a compound of Bi, HSE06's gap may be too wide as well as too narrow, and the levels' depths err with it. The edges' error also passes into the formation energies of charged states, and of those with a shallow or localised carrier.", "The remaining notes are on the crystal's structure and ground state.", "Without spin–orbit coupling, a wide gap in r²SCAN of an oxide of Bi is typically within about 10% of the measured edge of absorption."]}, "run_times": {"this_property": ["Our DFT code, r²SCAN single point, 9 runs: from 8 s (12 atoms, 4×4×4 k-mesh) to 34 s (73 atoms, 1 k-point, spin-polarised, charged cell) on 4 vCPUs, summing to 3.3 min.", "Our DFT code, HSE06 single point with band energies (12 atoms, 32 k-points, bands at 2 k-points): 12 s on 16 vCPUs (AMD EPYC).", "Our DFT code, r²SCAN single point with band energies (12 atoms, 5×5×5 k-mesh, bands at 4 k-points): 9 s on 4 vCPUs (Intel Xeon).", "Our DFT code, r²SCAN DFPT Γ-point phonons, permittivity and Born charges with their ground state (12 atoms, 4×4×4 k-mesh, further k-points of its own for the field's response): 21 s on 16 vCPUs (AMD EPYC).", "pydefect, finite-size charge corrections, 29 runs: 1 to 3 s each on 4 vCPUs, summing to 55 s.", "Its runs, timed or not, include those on the perfect crystal, and any on an element, but not those behind its hull of competing phases."]}}